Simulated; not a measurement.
{"formula": "CaMgIn2", "space_group": "Pnma", "property": "relaxed structure and formation energy", "method": {"name": "r²SCAN", "program": "dft", "known_error": "On alloys and other crystals with few anions or none in our tests, it missed measured formation enthalpies by 0.05 eV per atom and volumes by 1.5% on average. Its competing phases and elements may have used any of our builds. Put on one zero, their energies agreed within 0.13 meV per atom in nine of ten, but about one magnetic run in fifty ended in another state."}, "notes": ["A learned potential took the relaxation's first steps, and DFT finished it. No distortion of lower symmetry was looked for, except any that an order of spins or orbitals brings, so the crystal may be unstable against one.", "The hull is built from a list of measured and predicted phases of these elements, in the same method. Most of those were relaxed by a learned potential and then loosely by DFT, which in a few left the potential's cell as it was.", "The states at the Fermi level are averaged over about 0.1 eV.", "A label such as In1 counts that element's sites, in the structure's order.", "The formation energy is relative to fcc Ca, hcp Mg and tetragonal In."], "values": {"formation_energy_eV_per_atom": -0.418, "energy_above_hull_meV_per_atom": 27, "cohesive_energy_eV_per_atom": 2.57, "band_gap_eV": 0.0, "states_at_fermi_level_per_eV_per_atom": 0.37, "unenhanced_sommerfeld_coefficient_mJ_per_K2_per_mol_of_atoms": 0.86, "density_g_per_cm3": 4.7, "volume_Å3_per_atom": 25.99, "magnetic_order": "none", "dimensions_of_bonding": 3, "is_polar": false, "nearest_neighbours_Å": {"Mg–In": 2.95, "Ca–In": 3.24}, "neighbours": {"Ca": "8 In at 3.24 to 3.68 Å and 5 Mg (1 at 3.58, 2 at 3.63 and 2 at 3.74 Å)", "Mg": "5 In at 2.95 to 3.09 Å, 2 Mg at 3.29 Å and 5 Ca (1 at 3.58, 2 at 3.63 and 2 at 3.74 Å) [distorted cuboctahedron]", "In1": "2 Mg at 2.95 and 3.03 Å, 3 In (2 at 2.98 and 1 at 3.07 Å) and 4 Ca (2 at 3.24 and 2 at 3.45 Å)", "In2": "3 Mg (1 at 2.97 and 2 at 3.09 Å), 3 In (2 at 2.98 and 1 at 3.07 Å) and 4 Ca (1 at 3.34, 2 at 3.36 and 1 at 3.68 Å)"}, "lowest_mixture_of_other_formulas": [{"formula": "CaIn2", "space_group": "P6_3/mmc", "share_of_atoms": 0.75, "formation_energy_eV_per_atom": -0.594, "structure_is_from": "the Materials Project"}, {"formula": "Mg", "share_of_atoms": 0.25}], "energy_above_that_mixture_meV_per_atom": 27}, "structure": {"cell": {"a": 7.722, "b": 4.75, "c": 11.337}, "sites": [["Ca", "4c", 0.2149, 0.25, 0.1769], ["Mg", "4c", 0.4515, 0.25, 0.9053], ["In", "4c", 0.0699, 0.25, 0.8423], ["In", "4c", 0.2878, 0.25, 0.4675]], "relaxed_in": "r²SCAN", "before_relaxation": {"source": "a calculated one from the Alexandria database", "space_group": "Pnma", "cell": {"a": 7.731, "b": 4.827, "c": 11.328}, "sites": [["Ca", "4c", 0.2142, 0.25, 0.1763], ["Mg", "4c", 0.4519, 0.25, 0.9072], ["In", "4c", 0.0712, 0.25, 0.8393], ["In", "4c", 0.2901, 0.25, 0.4676]]}}, "notes_on_the_results": {"notes": ["Another structure of this formula, one built by analogy with a form of CaMgTl₂, in space group Fm-3m, lies 43 meV per atom above the crystal.", "No lower state came from starting with parallel or opposed spins."]}, "run_times": {"relaxation_and_ground_state": ["The learned potential PET-MAD, first guess at the structure, which DFT may not use (16 atoms): 18 s on 4 vCPUs (AMD EPYC).", "r²SCAN single point, 2 runs (16 atoms): 15 s (96 k-points, light settings) and 34 s (24 k-points, spin-polarised) on 4 vCPUs (AMD EPYC).", "r²SCAN single point, 8 runs: from 13 s (16 atoms, 240 k-points) to 41 s (32 atoms, 48 k-points, spin-polarised, light settings) on 16 vCPUs (AMD EPYC), summing to 2.9 min.", "r²SCAN relaxation (16 atoms, 96 k-points, 6 steps): 18 s on 16 vCPUs (AMD EPYC).", "r²SCAN single point with band energies (16 atoms, 120 k-points, bands at 102 k-points): 20 s on 16 vCPUs (AMD EPYC).", "Together these used 62 vCPU-minutes."]}}